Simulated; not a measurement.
{"material": "amorphous Sn₆₅In₂₀W₁₅ oxide", "nominal_atomic_percent": {"In": 6.56, "O": 67.21, "Sn": 21.31, "W": 4.92}, "how_its_cells_were_made": "The learned potential PET-MAD-S 1.6 cooled 6 melts of about 99 atoms (starting temperature 3400 to 3800 K) at 74 to 84 K/ps, with its pressure corrected to DFT's, to 45% of their starting temperature, and then to 300 K in a few ps. VASP, in r²SCAN+rVV10 without spin, then relaxed each glass's atoms and volume at 0 K. Springs kept the hot anions from pairing. So fast a quench leaves more disorder than a real glass has, and the composition may really crystallise or unmix.", "cell": "Number 1 of 6. One cell's values scatter about the glass's.", "atoms_in_the_cell": {"In": 6, "O": 66, "Sn": 21, "W": 5}, "structure": {"method": "A learned potential's quench, last relaxed in r²SCAN+rVV10 by our DFT code.", "cubic_cell_side_angstrom": 10.924, "positions_angstrom": {"In": [[1.91, 6.88, 5.13], [10.66, 4.69, 4.49], [5.05, 6.06, 1.97], [5.61, 9.7, 1.84], [0.27, 4.53, 9.96], [3.9, 1.24, 5.79]], "O": [[3.9, 6.06, 6.34], [9.37, 4.4, 0.0], [3.62, 3.41, 5.83], [3.29, 7.57, 3.81], [10.46, 8.4, 8.37], [4.41, 4.19, 1.02], [2.26, 7.83, 6.99], [0.93, 9.07, 4.61], [5.26, 10.08, 10.7], [7.06, 7.5, 10.21], [10.56, 0.46, 5.34], [3.07, 2.7, 2.85], [1.37, 5.42, 6.78], [2.93, 6.2, 1.38], [10.82, 3.19, 5.9], [1.28, 8.95, 0.84], [5.26, 0.87, 7.3], [5.88, 9.33, 5.45], [7.68, 0.42, 5.84], [7.86, 2.09, 0.34], [2.78, 8.38, 9.47], [9.12, 10.22, 0.0], [7.03, 5.25, 2.03], [6.6, 4.64, 10.51], [0.93, 3.8, 0.93], [9.65, 7.1, 10.51], [1.7, 4.91, 3.91], [1.96, 1.56, 6.74], [1.05, 10.25, 7.29], [6.44, 3.79, 5.22], [8.6, 5.83, 8.19], [9.57, 4.14, 2.74], [6.64, 2.67, 2.69], [2.18, 0.65, 4.1], [1.25, 6.28, 9.63], [4.5, 6.43, 9.21], [7.04, 0.22, 8.96], [10.29, 1.23, 2.25], [6.15, 7.7, 3.19], [3.16, 10.21, 5.93], [8.94, 6.96, 2.23], [4.93, 0.98, 4.05], [3.15, 4.32, 8.53], [10.46, 1.75, 10.5], [6.43, 6.39, 5.64], [3.01, 0.38, 8.94], [0.83, 3.01, 8.66], [8.66, 5.1, 5.09], [10.7, 6.81, 4.79], [4.74, 1.24, 1.33], [4.74, 7.9, 1.0], [7.18, 10.37, 2.85], [1.92, 0.75, 1.32], [0.68, 10.4, 9.98], [3.59, 9.93, 2.41], [0.66, 7.16, 2.45], [5.2, 2.49, 9.87], [4.62, 5.12, 3.83], [7.61, 8.56, 7.35], [9.8, 0.86, 8.05], [10.23, 9.47, 2.59], [8.55, 8.26, 4.6], [4.99, 9.32, 8.22], [8.28, 2.96, 7.46], [5.79, 4.56, 7.43], [8.48, 2.28, 4.4]], "Sn": [[4.97, 0.6, 9.32], [2.95, 9.54, 7.8], [10.84, 10.71, 0.98], [6.03, 2.93, 0.81], [0.68, 8.27, 9.95], [2.42, 4.42, 2.09], [9.28, 1.78, 6.24], [8.7, 0.89, 9.83], [5.02, 4.46, 9.28], [7.74, 4.08, 3.61], [7.74, 4.73, 6.85], [8.68, 7.71, 8.78], [1.68, 3.5, 6.89], [8.16, 5.98, 0.43], [0.87, 0.94, 8.66], [2.69, 6.31, 8.19], [6.64, 10.26, 7.15], [9.92, 2.84, 1.23], [2.56, 8.08, 2.09], [5.1, 8.19, 9.95], [6.95, 1.01, 3.97]], "W": [[6.82, 7.94, 4.81], [4.83, 4.76, 5.55], [3.27, 0.94, 2.42], [10.12, 7.81, 3.24], [1.23, 10.61, 5.39]]}}, "density": {"method": "The volume that VASP's r²SCAN+rVV10 gave after the learned potential's quench.", "known_error": "It was 4% from the measured density (root mean square) in 45 oxide glasses and dense films.", "g_per_cm3": 6.57}, "thermal_conductivity": {"method": "Calculated by the harmonic theory of Allen and Feldman, in r²SCAN+rVV10 without spin, by our plane-wave PAW DFT code. That relaxed the cell's atoms again at its volume, to 0.003 eV/Å, and found its force constants by perturbation theory, at 500 eV and Γ. They were interpolated to 4×4×4 wavevectors, with the long-ranged forces of the Born charges. A mode's diffusivity sums its couplings to the others by the heat flux, and we gave that sum's delta function a Gaussian's standard deviation of 1.1 meV, which is four spacings of the lower half of the modes. The modes have Bose–Einstein statistics, and the structure is frozen at every temperature. Anharmonicity, the long free paths of sound waves, any electrons' heat and a film's interfaces are left out.", "known_error": "It usually reads low, and it failed its check on films. For about 55 bulk oxide glasses at room temperature, it gave a median 0.8 of the measured value, and 0.65 to 1.1 for eight in ten. About a quarter of those were measured as diffusivities, which we multiplied by our own heat capacities. For 19 oxide and nitride films the median was 0.8 too, but that range was 0.5 to 1.6, and it predicted the changes between one laboratory's films no better than assuming none. In–Zn and In–Ga–Zn oxides read 0.45 to 0.75, and no oxide of Hf or Zr could be checked. Other temperatures are nearly unchecked, and the cold values can be much lower still, as Si₃N₄'s was at 100 K.", "cautions": ["Some of these results are doubtful; see the notes after them."], "at_300_k_w_per_m_k": 0.716, "along_x_y_and_z_at_300_k_w_per_m_k": [0.69, 0.778, 0.679], "by_temperature_w_per_m_k": {"100 K": 0.408, "150 K": 0.531, "200 K": 0.615, "250 K": 0.674, "300 K": 0.716, "400 K": 0.769, "500 K": 0.799, "600 K": 0.817}, "notes_on_the_results": {"cautions": ["In this cell, some interpolated modes away from Γ are imaginary, and are left out."]}}, "dielectric_response": {"method": "Perturbation theory in r²SCAN+rVV10 by our DFT code, on a shifted 2×2×2 mesh, with the ions' part from the harmonic modes at Γ. One soft mode can dominate that part in a cell.", "known_error": "These weren't themselves checked against measurements. In 356 oxide cells both constants were a median 2% above those of a method in VASP, whose static constant erred by about 25% against measured oxides. That one was 1.6 to 1.8 times too high for five of nine films with much La or Zr, and only 0.4 to 0.6 of the four highest measured constants, those of Nb₂O₅, SrTa₂O₆, LaLuO₃ and a bismuth borate.", "electronic_dielectric_constant": 4.28, "static_dielectric_constant": 17.9, "mean_born_charges_e": {"In": 3.41, "O": -2.1, "Sn": 4.22, "W": 5.86}}, "run_times": ["r²SCAN+rVV10 relaxation, perturbation theory with a field and Allen–Feldman sums in our DFT code (98 atoms): 635 s on 16 vCPUs (AMD EPYC)."]}